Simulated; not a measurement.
{"formula": "NbPdAu2", "space_group": "P4/mmm", "property": "optical response and colour of a metal", "method": {"name": "r²SCAN", "program": "dft", "known_error": "In our tests on 21 metals, its reflectance near 633 nm missed the measured one by 4 percentage points in the median, but by 19 to 28 in copper, TiN and AuAl₂, and in an earlier test by 38 in VN."}, "notes": ["The spectrum is that of independent particles, without local fields or spin–orbit coupling. The free electrons' damping isn't calculated, but taken as 0.1 eV. The transitions between bands are smeared by 0.1 eV, and their lifetimes, which would smooth peaks and dips, are left out.", "A reflectance is a flat surface's at normal incidence, and the colour is that of its mirror reflection in daylight. They and ε are means over polarisations. The film is free-standing and has that mean ε, and the sunlight is AM1.5G. The sphere is far smaller than the wavelength, and a value for a range is a mean over photon energy. The dip is the lowest clear local minimum from 390 to 750 nm, and its place is only rough.", "r²SCAN puts the filled d bands of Au too high, so any transitions from them begin too low, in a true metal by some tenths of an eV.", "The lowest plasmon is taken as the first energy at which ε₁ rises through zero with an ε₂ under 2, or under 5 if that zero is sharp. The strongest peak of energy loss can lie far higher. Over 8 eV ε₁ often grazes zero, so the plasmon can be many eV wide, and another zero could have counted. Its energy hasn't been tested against measurement."], "values": {"unscreened_plasma_energy_of_free_electrons_eV": 5.81, "least_unscreened_plasma_energy_over_polarisations_eV": 5.1, "polarisation_of_plasmon_and_onset": "across c", "lowest_plasmon_eV": 11.34, "interband_onset_eV": null, "reflectance_percent": {"450 nm": 58, "550 nm": 57, "633 nm": 66, "650 nm": 67}, "permittivity_at_633_nm": {"ε1": -11, "ε2": 21}, "dip_in_reflectance": {"wavelength_nm": 480, "reflectance_percent": 54}, "interband_ε2": {"0.5 eV": 53, "0.75 eV": 43, "1 eV": 42, "1.25 eV": 42, "1.5 eV": 33, "2 eV": 20, "3 eV": 18, "5 eV": 5.8}, "plasmonic_quality_−ε1/ε2_at_633_nm": 0.53, "colour_CIELAB": {"L*": 81, "a*": 6, "b*": 1, "C*": 6}, "sunlight_absorbed_by_an_opaque_piece_percent": 33, "daylight_through_a_10_nm_film_percent": 23, "width_of_hyperbolic_range_eV": 0.0, "absorption_of_a_small_sphere_in_water_um2_per_um3": {"400 to 700 nm": 13, "700 to 1350 nm": 3.7}, "mean_interband_ε2_from_800_to_2500_nm": 42}, "structure": {"cell": {"a": 2.884, "c": 8.035}, "sites": [["Nb", "1a", 0, 0, 0], ["Pd", "1b", 0, 0, 0.5], ["Au", "2h", 0.5, 0.5, 0.2535]], "relaxed_in": "r²SCAN", "starting_structure": "a calculated one from the Alexandria database"}, "ground_state": {"method": "r²SCAN", "program": "dft", "energy_above_hull_meV_per_atom": 85, "magnetic_order": "none"}, "notes_on_the_results": {"notes": ["The free electrons' plasma energy is 5.81 eV (6.1 across c and 5.1 along c). The plasmon is given for light polarised across c, where the crystal conducts best. With the transitions between bands, the lowest plasmon lies at 11.34 eV, where that polarisation's ε₁ rises through zero and ε₂, with the free electrons' part, is 1.9.", "Up to 8 eV, the mean ε₂ of the transitions between bands has a local peak of 22 at 2.8 eV. For light polarised across c, the ε₂ of the transitions between bands is already over 1 at 0.3 eV, the lowest energy that is looked at, so no onset is given. A clear window, in which it stays under 1 just above the plasmon, is looked for only where the plasmon lies under 5 eV.", "At 633 nm, depending on the polarisation, it reflects 68% across c and 61% along c, a contrast of 7 points.", "Between 0.5 and 5 eV, a small sphere of it in water absorbs with its most prominent peak at 4.32 eV, where its cross-section for each volume is 84 μm² per μm³ and ε is −3.0 + 5.1i. The sphere's plasmon needs ε₁ near −3.5 and a small ε₂.", "From 5.16 eV to 6.79 eV, ε₁ is negative for one polarisation and positive for another, and that is the widest of several such stretches. But to count as hyperbolic it has to be larger in size than ε₂ in both, and no such range is 0.05 eV wide. Within that stretch it comes nearest at 6.04 eV, where ε is −1.6 + 5.9i across c and 1.4 + 6.0i along c."]}, "run_times": {"this_property": ["r²SCAN single point with independent-particle optics (4 atoms, 864 k-points, 432-point k-mesh for the optics, 67 bands, k·p interpolation between the k-points): 89 s on 4 vCPUs (Intel Xeon)."]}}